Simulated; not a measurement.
{"formula": "Sr2InNbO6", "space_group": "P2_1/c", "property": "point defect", "of": {"defect": "Sn on In's site"}, "method": {"name": "r²SCAN supercell at one k-point, searched from several starting structures in PBEsol, corrected for its size, and set against HSE06's band edges", "program": "VASP 6.6.1, with our DFT code for the band edges and the permittivity, and pydefect 0.10.1 for the correction", "known_error": "Twenty donors' levels were 0.15 eV from measured ones on average, but the seven deeper than 0.1 eV were 0.4 off and the worst 1.4; formation energies were 0.5 eV off for Schottky and Frenkel pairs, nearly all in halides, and a like calculation of neutral oxygen vacancies was 0.8 eV off."}, "notes": ["Charges from +1 to −1 were calculated, in a supercell of 80 atoms whose images lie 11.5 Å apart. There, at one mean-value k-point, away from Γ, VASP relaxed eleven defect structures with PBEsol, and then, with r²SCAN, the best at each charge that the defect held. A relaxation stops, often at its first step in the second functional, once it is predicted to gain under 4 meV more in the first or 8 meV in the second, and that gain is counted. One that runs out of steps may have up to 50 meV left. The size correction (after Kumagai and Oba) uses a static permittivity of 23 to 26 by axis.", "The remaining notes are on the crystal's structure and ground state.", "In a wide-gap oxide of Ti, V, Nb, Ta, Mo or W, the gap in r²SCAN is typically 0 to 15% below the measured edge of absorption, by our tests."], "caution": "Some of these results are doubtful; see the notes after them.", "values": {"host_band_gap_eV": 5.28, "stable_charges": [1, 0, -1], "transition_levels": [{"charges": "+1/0", "above_valence_band_eV": 4.47, "below_conduction_band_eV": 0.81, "kind": "electron localised at the defect"}, {"charges": "0/-1", "above_valence_band_eV": null, "below_conduction_band_eV": null}], "formation_energy_with_fermi_level_at_valence_band_top_eV": {"+1": -3.46, "0": 1.01, "-1": 5.74}, "formation_energy_with_fermi_level_in_mid_gap_eV": -0.82, "growth_for_these_energies": {"favours_the_defect": "most", "chemical_potentials_from_elements_at_0_K_eV": {"Sn": 0.0, "In": -0.39}, "in_equilibrium_with": ["elemental Sn", "solid Sr₅Nb₄O₁₅ from the Materials Project", "solid SrSnO₃ from the Materials Project"]}, "unpaired_electrons": {"+1": 0, "0": 1, "-1": 0}, "capture_of_a_carrier": {"charge_before": 0, "captures": "hole", "zero_phonon_line_eV": 4.47, "relaxation_energy_eV": 0.84, "mean_phonon_energy_meV": 79, "huang_rhys_factor": 10.7, "classical_barrier_to_nonradiative_capture_eV": 3.9, "emission_peak_if_radiative_eV": 3.62, "emission_width_at_300_K_eV": 0.64}}, "structure": {"cell": {"a": 5.734, "b": 5.769, "c": 9.947, "beta": 125.29}, "sites": [["Sr", "4e", 0.2435, 0.0303, 0.7496], ["In", "2a", 0, 0, 0], ["Nb", "2d", 0.5, 0, 0.5], ["O", "4e", 0.1909, 0.206, 0.4646], ["O", "4e", 0.2579, 0.7257, 0.4623], ["O", "4e", 0.33, 0.0162, 0.2605]], "relaxed_in": "r²SCAN", "starting_structure": "a measured one from the Crystallography Open Database"}, "ground_state": {"method": "r²SCAN", "program": "our DFT code", "energy_above_hull_meV_per_atom": 0, "magnetic_order": "none"}, "notes_on_the_results": {"notes": ["Aligned by the mean electrostatic potential, HSE06's valence-band top lies 0.75 eV below r²SCAN's, and its conduction-band bottom 0.35 eV above r²SCAN's, whose gap is 4.18 eV with the supercell's settings. Unless it is said below, a deep level stays put while those edges move, so its depth changes by that edge's shift.", "At the level (+1/0) the electron is localised on a single Nb (one with 6 O neighbours). Its energy is taken from the orbital that it fills, in the distorted cell with that orbital empty, since r²SCAN would spread it out, and moves with the conduction-band bottom from r²SCAN to HSE06. The level (0/−1) isn't settled, since if the localised electron comes out too deep, it comes out too near the conduction band. The crossing (+1/−1) doesn't depend on that, and lies 4.60 eV above the valence-band top.", "At a charge of +1, it has 6 O at 2.08 Å, where In had 6 O at 2.16 Å. At a charge of −1, it has 6 O at 2.26 to 2.30 Å, where In had 6 O at 2.16 Å. At a charge of 0 the defect has the localised electron. 77% of its orbital is on one Nb. The Nb's 6 bonds to O, of 1.98 to 2.07 Å, lengthen by between 0.01 and 0.08 Å.", "At a charge of 0 the defect can capture a hole from the valence-band top, which frees 4.47 eV. The atoms then move, by 1.9 amu^½ Å in mass-weighted distance, and give 0.84 eV to phonons, so the emission peaks at 3.62 eV. Of that relaxation, 0.32 eV is the correction for the cell's size, mostly for the ions' polarisation beyond it. The motion and its forces are only those within the cell. By the forces that set off that motion, the phonons' mean energy is 79 meV, and so the Huang–Rhys factor is 11. That makes the band 0.61 eV wide at half its height in the cold, and 0.64 eV at 300 K. The two states' parabolas cross 3.9 eV up, which is the classical barrier to capture without light. Any error in HSE06's gap passes into these energies. Stiff modes rule the phonons' mean energy, so the Huang–Rhys factor is a lower bound. The hole is taken from its band's edge, though by this method it first traps itself in this crystal, by 0.59 eV, which would lower the zero-phonon line by as much. In our tests in GaN, this method's emission peaks were 0.15 to 0.9 eV too low.", "By this method an electron also traps itself in the perfect crystal, by 0.60 eV, so no more than the rest of its depth binds it to the defect.", "These numbers aren't settled, and are only for information. Counted from the valence-band top, the runs put the level (0/−1) at 4.72 eV.", "O₂ is taken as no richer than at 1000 K and 1 bar, and all else is at 0 K. With the Fermi level less than 3.46 eV above the valence-band top its energy is below zero, so it would form until it had pushed the Fermi level back.", "The charge 0 is stable by only 0.13 eV, which is within this method's error, so it may not be stable at all. Only the nearest neighbours are listed, so longer bonds may be left out. In such a compound of Nb, HSE06's gap may be too wide as well as too narrow, and the levels' depths err with it. The edges' error also passes into the formation energies of charged states, and of those with a shallow or localised carrier.", "The remaining notes are on the crystal's structure and ground state.", "Learned potentials relaxed some other structures of this formula and put them higher, and DFT didn't calculate them, so one may still be lower."]}, "run_times": {"this_property": ["Our DFT code, r²SCAN single point (20 atoms, 36 k-points): 15 s on 4 vCPUs (AMD EPYC).", "Our DFT code, HSE06 single point with band energies (20 atoms, 24 k-points, bands at 5 k-points): 77 s on 16 vCPUs (AMD EPYC).", "Our DFT code, r²SCAN single point with band energies (20 atoms, 64 k-points, bands at 4 k-points): 15 s on 4 vCPUs (AMD EPYC).", "Our DFT code, r²SCAN DFPT Γ-point phonons, permittivity and Born charges with their ground state (20 atoms, 36 k-points, further k-points of its own for the field's response): 1.8 min on 16 vCPUs (Intel Xeon).", "pydefect, finite-size charge corrections, 16 runs: 2 to 5 s each on 4 vCPUs, summing to 46 s.", "Its runs, timed or not, include those on the perfect crystal, and any on an element, but not those behind its hull of competing phases."]}}